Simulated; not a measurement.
{"formula": "KMgCrBr6", "space_group": "P-31c", "property": "band gap", "method": {"name": "HSE06, without phonons or spin–orbit coupling", "program": "dft", "known_error": "In our tests on 44 magnetic insulators of 3d metals, HSE06 missed the measured gap, mostly an edge of absorption, by 0.7 eV on average, and was usually too wide."}, "notes": ["The least direct gap is taken within one spin.", "HSE06's band edges were sought on its k-mesh, at points where the ground state's bands lie at or near their edges, and where its own levels pointed to a narrower gap. So a place that symmetry doesn't fix is usually taken from those bands, and is only rough.", "Excitations within a partly filled d shell can absorb light far below this gap.", "Coordinates of k are in the reciprocal axes of the conventional cell.", "The remaining notes are on the crystal's structure and ground state.", "r²SCAN+U+rVV10 can choose the wrong magnetic order, or give one to a crystal that really has none."], "caution": "The crystal's structure or ground state is in some doubt; see the notes after the results.", "values": {"band_gap_eV": 3.28, "gap_type": "indirect, but nearly direct", "valence_top_at": "Γ", "conduction_bottom_at": "near k = (0.62, −0.25, 0.02)", "least_direct_gap_eV": 3.3, "least_direct_gap_at": "M", "sizes_of_the_largest_moments_within_atomic_spheres_μB": {"Cr": 2.93}}, "structure": {"cell": {"a": 6.697, "c": 14.14}, "sites": [["K", "2b", 0, 0, 0], ["Mg", "2c", "1/3", "2/3", 0.25], ["Cr", "2d", "2/3", "1/3", 0.25], ["Br", "12i", 0.0149, 0.3742, 0.6459]], "relaxed_in": "r²SCAN+U+rVV10 (U = 1 eV on Cr)", "starting_structure": "a calculated one from the Alexandria database"}, "ground_state": {"method": "r²SCAN+U+rVV10", "program": "dft", "energy_above_hull_meV_per_atom": 32, "band_gap_eV": 2.35, "magnetic_order": "ferromagnetic", "kind_of_order_is_decided_in_this_method": false}, "notes_on_the_results": {"notes": ["Both edges belong to the majority spin.", "The remaining notes are on the crystal's structure and ground state.", "The magnetic order is undecided, since the lowest states are too close to rank with confidence."]}, "run_times": {"this_property": ["HSE06 single point with band energies (18 atoms, 18 k-points, bands at 5 k-points, spin-polarised): 1.8 min on 16 vCPUs (Intel Xeon)."]}}